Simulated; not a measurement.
{"formula": "Fr3Hg2Cl2F5", "space_group": "I4/mmm", "property": "spin–orbit splittings at the band edges", "method": {"name": "r²SCAN with spin–orbit coupling", "program": "dft", "known_error": "In our tests on 11 semiconductors with no atom heavier than tellurium, r²SCAN's split-off energies were typically 5% under the measured ones (in Carrier and Wei, arXiv:cond-mat/0403409), while its gaps are usually too narrow, and its spin splittings have had only one test against measurement (Sakano et al., arXiv:1205.3005)."}, "notes": ["The bands, and so the gap, were made self-consistent with spin–orbit coupling, with no atom moved.", "The crystal has an inversion, which with time reversal keeps every level twofold, so no band's spins are split.", "Coordinates of k are in the reciprocal axes of the conventional cell.", "The remaining notes are on the crystal's structure and ground state.", "Nearly all the compounds of Fr from which the hull is built are copies of like elements' compounds, so a missing competing phase is likelier than usual.", "The gap of a halide in r²SCAN+rVV10 is typically 25 to 35% too narrow, by our tests."], "values": {"r²SCAN_gap_without_the_coupling_eV": 1.9, "r²SCAN_gap_with_the_coupling_eV": 1.81, "valence_top_at": "zone-boundary point k = (0.5, 0.5, 0)", "conduction_bottom_at": "Γ", "valence_spin_splitting_meV": 0, "valence_spin_splitting_coefficient_α_eV_Å": 0, "conduction_spin_splitting_meV": 0, "conduction_spin_splitting_coefficient_α_eV_Å": 0}, "structure": {"cell": {"a": 4.809, "c": 24.85}, "sites": [["Fr", "2a", 0, 0, 0], ["Fr", "4e", 0, 0, 0.1654], ["Hg", "4e", 0, 0, 0.4105], ["Cl", "4e", 0, 0, 0.3093], ["F", "2b", 0, 0, 0.5], ["F", "8g", 0, 0.5, 0.085]], "relaxed_in": "r²SCAN+rVV10", "starting_structure": "a guess, made by putting other elements into another crystal's structure, with its cell estimated from like compounds, by learned potentials and a fit to DFT's volumes"}, "ground_state": {"method": "r²SCAN+rVV10", "program": "dft", "energy_above_hull_meV_per_atom": 10, "magnetic_order": "none"}, "notes_on_the_results": {"notes": ["Without the coupling, neither edge is a threefold level that lies clear of the other bands, so no split-off energy is given."]}, "run_times": {"this_property": ["r²SCAN single point, 2 runs (12 atoms): 17 s (49 k-points) and 26 s (128 k-points) on 4 vCPUs (Intel Xeon).", "r²SCAN single point with band energies, 2 runs (12 atoms, 49 k-points): 31 s (bands at 15 k-points) and 52 s (bands at 49 k-points) on 4 vCPUs (Intel Xeon).", "r²SCAN+SOC single point with band energies (12 atoms, 49 k-points, with a search for the band edges over many further k-points): 2.8 min on 16 vCPUs (Intel Xeon).", "Together these used 53 vCPU-minutes."]}}